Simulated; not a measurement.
{"formula": "Pd5Se4", "space_group": "P2_1/c", "property": "electron–phonon coupling and superconductivity", "method": {"name": "Harmonic phonons and their coupling to the electrons by linear response in PBEsol, without spin–orbit coupling, and then the isotropic Eliashberg equations, with an assumed μ* of 0.13, the conventional value (arXiv:cond-mat/9604124), which we take at the phonons' root mean square energy", "program": "dft", "known_error": "In our tests on 33 superconductors, which were without spin–orbit coupling, it missed the measured transition temperatures by a factor of about two on average, and 19 values of λ that are inferred from experiment by a factor of 1.4."}, "notes": ["The mesh of phonons stands for a supercell 11 Å wide. The electrons' smearing of 0.4 eV, with which the phonons were calculated, can hide a weak charge-density wave. For the sums over the Fermi surface, the phonons and their coupling were interpolated onto a much denser mesh.", "A transition temperature of zero means that none was found down to 0.1 K.", "It's in PBEsol since the DFT code's linear response in r²SCAN, as we've set it up, could have outlasted the time that we give a run."], "caution": "Some of these results are doubtful; see the notes after them.", "values": {"electron_phonon_coupling_lambda": 0.26, "lambda_by_the_element_that_moves": {"Pd": 0.16, "Se": 0.1}, "three_lowest_branches_share_of_lambda_percent": 17, "most_strongly_coupled_share_of_the_zone_that_gives_half_of_lambda_percent": 47, "superconducting_temperature_K": 0.0, "superconducting_temperature_at_other_mu_star_K": {"0.10": 0, "0.16": 0}, "superconducting_temperature_anisotropic_K": 0.0, "sommerfeld_coefficient_with_phonon_enhancement_mJ_per_K2_per_mol_of_formula_units": 10, "states_of_both_spins_at_fermi_level_per_eV_per_atom": 0.38, "plasma_energy_eV": 2.8, "root_mean_square_fermi_speed_1e6_m_per_s": 0.38, "coupling_weighted_logarithmic_mean_phonon_energy_meV": 13, "coupling_weighted_root_mean_square_phonon_energy_meV": 16, "lambda_times_mean_square_phonon_energy_meV2": 70, "phonon_energy_below_which_half_of_lambda_lies_meV": 12, "highest_phonon_energy_meV": 31}, "structure": {"cell": {"a": 6.683, "b": 4.633, "c": 11.202, "beta": 102.48}, "sites": [["Pd", "2a", 0, 0, 0], ["Pd", "4e", 0.2246, 0.1618, 0.676], ["Pd", "4e", 0.3293, 0.6706, 0.0034], ["Se", "4e", 0.0865, 0.1355, 0.3641], ["Se", "4e", 0.4865, 0.5458, 0.3561]], "relaxed_in": "r²SCAN", "starting_structure": "a calculated one from the Open Quantum Materials Database"}, "ground_state": {"method": "r²SCAN", "program": "dft", "energy_above_hull_meV_per_atom": 31, "magnetic_order": "none"}, "notes_on_the_results": {"notes": ["The values aren't for the structure given, but for the one to which it relaxes again in PBEsol, where its volume is 3.1% smaller.", "With an eighth of the points on the mesh for the Fermi surface, λ comes out within 1%. The full mesh's density of states is within 3% of the converged one. The phonons' own mesh wasn't refined. At q = (0, 0, 0.5), q = (0, 0.5, 0.5), q = (0.5, 0, 0), q = (0.5, 0, −0.5), q = (0.5, 0.5, 0) and q = (0.5, 0.5, −0.5) in the reciprocal axes of the cell that is given, where a distortion would double the primitive cell, the phonons are merely interpolated, so an instability there could be missed."]}, "run_times": {"this_property": ["PBEsol single point (18 atoms, 36 k-points): 25 s on 4 vCPUs (Intel Xeon).", "PBEsol single point (18 atoms, 288 k-points): 29 s on 16 vCPUs (Intel Xeon).", "PBEsol relaxation (18 atoms, 120 k-points, 6 steps): 31 s on 16 vCPUs (Intel Xeon).", "PBEsol DFPT electron–phonon coupling with its ground state, Boltzmann resistivity and Eliashberg equations (18 atoms, 108 k-points, 4-point q-mesh, 2,048-point fine k- and q-mesh): 3.2 h on 60 vCPUs (Intel Xeon).", "Together these used 189 vCPU-hours."]}}